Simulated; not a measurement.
{"formula": "Ca2LaNbO6", "space_group": "R3", "property": "point defect", "of": {"defect": "Eu on Ca's site", "site": ["Ca", "3a", 0, 0, 0]}, "method": {"name": "r²SCAN supercell at one k-point, searched from several starting structures in PBEsol, corrected for its size, and set against HSE06's band edges", "program": "VASP 6.6.1, with our DFT code for the band edges and the permittivity, and pydefect 0.10.1 for the correction", "known_error": "Levels of a 4f shell weren't checked against measurement, but in r²SCAN Eu's lay 1.1 and 2.9 eV nearer the valence band, in two crystals, than an empirical model of spectra puts them; formation energies were 0.5 eV off for Schottky and Frenkel pairs, nearly all in halides, and a like calculation of neutral oxygen vacancies was 0.8 eV off."}, "notes": ["Where Eu has a partly filled d or f shell, its levels are less sure, since r²SCAN misplaces such a shell. Spin–orbit coupling is left out, though it is strong in the f shell of Eu.", "The remaining notes are on the crystal's structure and ground state.", "The crystal lies 60 meV per atom above another structure of this formula, one built by analogy with a form of Ca₂NdNbO₆, in space group Pc.", "In a wide-gap oxide of Ti, V, Nb, Ta, Mo or W, the gap in r²SCAN is typically 0 to 15% below the measured edge of absorption, by our tests."], "caution": "Some of these results are doubtful; see the notes after them.", "structure": {"cell": {"a": 5.771, "c": 14.967}, "sites": [["Ca", "3a", 0, 0, 0], ["Ca", "3a", 0, 0, 0.4956], ["La", "3a", 0, 0, 0.2241], ["Nb", "3a", 0, 0, 0.71], ["O", "9b", 0.0163, 0.3926, 0.4383], ["O", "9b", 0.066, 0.6712, 0.2839]], "relaxed_in": "r²SCAN", "starting_structure": "a calculated one from the Alexandria database"}, "values": {"host_band_gap_eV": 5.32, "stable_charges": [2, 1, 0], "transition_levels": [{"charges": "+2/+1", "above_valence_band_eV": 0.67, "below_conduction_band_eV": 4.66}, {"charges": "+1/0", "above_valence_band_eV": 3.16, "below_conduction_band_eV": 2.17}], "formation_energy_with_fermi_level_at_valence_band_top_eV": {"+2": -3.71, "+1": -3.04, "0": 0.11}, "formation_energy_with_fermi_level_in_mid_gap_eV": -0.38, "growth_for_these_energies": {"favours_the_defect": "most", "chemical_potentials_from_elements_at_0_K_eV": {"Eu": -1.84, "Ca": -2.02}, "in_equilibrium_with": ["the phases into which the crystal would decompose, in its place", "solid CaO from the Materials Project", "solid Ca₄Nb₂O₉ from the Materials Project", "solid CaNb₂O₄ from the Materials Project", "solid Eu₃NbO₆ from the Materials Project"]}, "unpaired_electrons": {"+2": 5, "+1": 6, "0": 7}, "capture_of_a_carrier": {"charge_before": 0, "captures": "hole", "zero_phonon_line_eV": 3.16, "relaxation_energy_eV": 0.82, "mean_phonon_energy_meV": 58, "huang_rhys_factor": 14.3, "classical_barrier_to_nonradiative_capture_eV": 1.66, "emission_peak_if_radiative_eV": 2.33, "emission_width_at_300_K_eV": 0.57}}, "ground_state": {"method": "r²SCAN", "program": "our DFT code", "energy_above_hull_meV_per_atom": 60, "magnetic_order": "none"}, "notes_on_the_results": {"notes": ["Charges from +3 to −1 were calculated, in a supercell of 60 atoms whose images lie 10.1 Å apart. There, at one mean-value k-point, away from Γ, VASP relaxed 18 defect structures with PBEsol, and then, with r²SCAN, the best at each charge that the defect held. A relaxation stops, often at its first step in the second functional, once it is predicted to gain under 4 meV more in the first or 8 meV in the second, and that gain is counted. One that runs out of steps may have up to 50 meV left. The size correction (after Kumagai and Oba) uses a static permittivity of 21. Of two sites it is on the one that is lowest at a charge of +1, by 0.18 eV in PBEsol. Its other charges were started only there, and on another site its levels may differ.", "Aligned by the mean electrostatic potential, HSE06's valence-band top lies 0.71 eV below r²SCAN's, and its conduction-band bottom 0.42 eV above r²SCAN's, whose gap is 4.20 eV with the supercell's settings. Unless it is said below, a deep level stays put while those edges move, so its depth changes by that edge's shift.", "At a charge of +1, with six unpaired electrons and 97% of the atoms' spin on one Eu, it has 6 O at 2.24 to 2.41 Å, where Ca had 6 O at 2.27 to 2.44 Å. At a charge of 0, with seven unpaired electrons and 96% of the atoms' spin on one Eu, it has 6 O at 2.33 to 2.52 Å, where Ca had 6 O at 2.27 to 2.44 Å. At a charge of +2, with five unpaired electrons and 86% of the atoms' spin on one Eu, it has 6 O at 2.20 to 2.37 Å, where Ca had 6 O at 2.27 to 2.44 Å.", "These energies put the crystal 56 meV per atom above its competing phases of other formulas, so it is taken as level with them, which narrows the chemical potentials' range or fixes them.", "At a charge of 0 the defect can capture a hole from the valence-band top, which frees 3.16 eV. The atoms then move, by 1.8 amu^½ Å in mass-weighted distance, and give 0.82 eV to phonons, so the emission peaks at 2.33 eV. Of that relaxation, 0.39 eV is the correction for the cell's size, mostly for the ions' polarisation beyond it. The motion and its forces are only those within the cell. By the forces that set off that motion, the phonons' mean energy is 58 meV, and so the Huang–Rhys factor is 14. That makes the band 0.51 eV wide at half its height in the cold, and 0.57 eV at 300 K. The two states' parabolas cross 1.7 eV up, which is the classical barrier to capture without light. Any error in HSE06's gap passes into these energies. Stiff modes rule the phonons' mean energy, so the Huang–Rhys factor is a lower bound. This isn't the light of a transition within Eu's own d or f shells, which wasn't calculated. The hole is taken from its band's edge, though by this method it first traps itself in this crystal, by 0.74 eV, which would lower the zero-phonon line by as much. In our tests in GaN, this method's emission peaks were 0.15 to 0.9 eV too low.", "O₂ is taken as no richer than at 1000 K and 1 bar, and all else is at 0 K. With the Fermi level less than 3.04 eV above the valence-band top its energy is below zero, so it would form until it had pushed the Fermi level back. No growth is in equilibrium with so unstable a crystal. Its own atoms' chemical potentials are on average 0.06 eV higher than those that are used, and one element's may be many times that, which would shift the formation energies, but not the levels.", "The level (+2/+1) lies inside r²SCAN's own valence band, and would leave the gap if it moved with that edge to HSE06's. By this method, the last hole at a charge of +2 is bound hardly more deeply, if at all, than one that traps itself in the perfect crystal, which gains 0.74 eV with its self-interaction avoided. So it may belong or pass to the host, and that charge may not be stable. Each charge's spin was set by Hund's rule. Only the nearest neighbours are listed, so longer bonds may be left out. In such a compound of Nb, HSE06's gap may be too wide as well as too narrow, and the levels' depths err with it. The edges' error also passes into the formation energies of charged states, and of those with a shallow or localised carrier."]}, "run_times": {"this_property": ["Our DFT code, r²SCAN single point (10 atoms, 4×4×4 k-mesh): 8 s on 4 vCPUs (AMD EPYC).", "Our DFT code, HSE06 single point with band energies (10 atoms, 50 k-points, bands at 6 k-points): 46 s on 16 vCPUs (AMD EPYC).", "Our DFT code, r²SCAN single point with band energies (10 atoms, 5×5×5 k-mesh, bands at 4 k-points): 9 s on 4 vCPUs (AMD EPYC).", "Our DFT code, r²SCAN DFPT Γ-point phonons, permittivity and Born charges with their ground state (10 atoms, 4×4×4 k-mesh, further k-points of its own for the field's response): 19 s on 16 vCPUs (AMD EPYC).", "pydefect, finite-size charge corrections, 21 runs: 1 to 3 s each on 4 vCPUs, summing to 44 s.", "Its runs, timed or not, include those on the perfect crystal, and any on an element, but not those behind its hull of competing phases."]}}